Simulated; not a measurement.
{"formula": "Y4MgZn3", "space_group": "Pmmm", "property": "electric field gradients and quadrupole couplings", "method": {"name": "r²SCAN", "program": "dft", "known_error": "In our tests on 74 crystals, 83 quadrupole couplings of various elements lay typically 10% from the measured ones, and within 25% four times in five, though small ones can be far off."}, "notes": ["The gradients are for atoms at rest. Vzz is the tensor's principal value of largest size. A coupling is the size of eQVzz/h, for the isotope's tabulated quadrupole moment Q (Stone, IAEA, INDC(NDS)-0833, 2021). A site's number counts its element's sites in the structure's order."], "caution": "Some of these results are doubtful; see the notes after them.", "values": {"sites": {"Y1": {"Vzz_1e21_V_per_m2": 2.28, "asymmetry": 0.37}, "Y2": {"Vzz_1e21_V_per_m2": -0.81, "asymmetry": 0.44}, "Y3": {"Vzz_1e21_V_per_m2": -0.37, "asymmetry": 0.63}, "Mg": {"Vzz_1e21_V_per_m2": -0.51, "asymmetry": 0.57, "isotope": "25Mg", "quadrupole_coupling_size_MHz": 2.48, "highest_NQR_line_MHz": 0.703}, "Zn1": {"Vzz_1e21_V_per_m2": -0.63, "asymmetry": 0.82, "Vzz_axis": "along b", "isotope": "67Zn", "quadrupole_coupling_size_MHz": 1.85, "highest_NQR_line_MHz": 0.503}, "Zn2": {"Vzz_1e21_V_per_m2": 0.72, "asymmetry": 0.6, "Vzz_axis": "along a", "isotope": "67Zn", "quadrupole_coupling_size_MHz": 2.12, "highest_NQR_line_MHz": 0.598}}}, "structure": {"cell": {"a": 3.631, "b": 5.124, "c": 10.224}, "sites": [["Y", "1a", 0, 0, 0], ["Y", "1c", 0, 0, 0.5], ["Y", "2r", 0, 0.5, 0.2627], ["Mg", "1f", 0.5, 0.5, 0], ["Zn", "1h", 0.5, 0.5, 0.5], ["Zn", "2s", 0.5, 0, 0.2418]], "relaxed_in": "r²SCAN", "starting_structure": "a calculated one from the Alexandria database"}, "ground_state": {"method": "r²SCAN", "program": "dft", "energy_above_hull_meV_per_atom": 16, "magnetic_order": "none"}, "notes_on_the_results": {"notes": ["At Zn1, a coarser mesh of k-points changes the gradient by 5%.", "At Y1, Y2, Y3 and Mg, a coarser mesh of k-points may change the gradient by up to a quarter, or by 0.04 × 10²¹ V/m² where it is small.", "Where the asymmetry is near 1, Vzz's sign and axis say little."]}, "run_times": {"this_property": ["r²SCAN single point with electric field gradients, 2 runs (8 atoms): 11 s (980 k-points) and 18 s (2,112 k-points) on 16 vCPUs (AMD EPYC)."]}}